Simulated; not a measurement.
{"formula": "In2O3", "space_group": "R-3c", "property": "point defect", "of": {"defect": "Cl on O's site"}, "method": {"name": "HSE06 supercell at one k-point, with the atoms held where r²SCAN left them after a search in PBEsol, and corrected for its size", "program": "VASP 6.6.1, with our DFT code for the band gap and the permittivities, and pydefect 0.10.1 for the correction", "known_error": "Twenty donors' levels were 0.13 eV from measured ones on average, but the eight deeper than 0.1 eV were 0.3 off and the worst 1.2."}, "notes": ["Charges from +1 to −1 were calculated, in a supercell of 60 atoms whose images lie 9.7 Å apart. There, at one mean-value k-point, away from Γ, VASP relaxed eight defect structures with PBEsol, and then, with r²SCAN, the best at each charge that the defect held. A relaxation stops, often at its first step in the second functional, once it is predicted to gain under 4 meV more in the first or 8 meV in the second, and that gain is counted. One that runs out of steps may have up to 50 meV left. The size correction (after Kumagai and Oba) uses a static permittivity of 11.1 to 14.0 by axis.", "Only the nearest neighbours are listed, so longer bonds may be left out.", "The remaining notes are on the crystal's structure and ground state.", "The measured crystal that matches it was made under high pressure, and may be only metastable at normal pressure.", "A real form can lie above another if it is made at high pressure or temperature. DFT can also misrank two forms, as r²SCAN puts rutile above anatase, and hcp Co above bcc.", "The gap of an oxide of Zn, Cd, In or tetravalent Sn in r²SCAN is often half the real one."], "caution": "Some of these results are doubtful; see the notes after them.", "values": {"host_band_gap_eV": 2.74, "stable_charges": [1, 0], "transition_levels": [{"charges": "+1/0", "above_valence_band_eV": 2.72, "below_conduction_band_eV": 0.02, "kind": "shallow donor"}]}, "structure": {"cell": {"a": 5.508, "c": 14.561}, "sites": [["In", "12c", 0, 0, 0.143], ["O", "18e", 0.2966, 0, 0.25]], "relaxed_in": "r²SCAN", "starting_structure": "a measured one from the Crystallography Open Database"}, "ground_state": {"method": "r²SCAN", "program": "our DFT code", "energy_above_hull_meV_per_atom": 21, "magnetic_order": "none"}, "notes_on_the_results": {"notes": ["VASP then ran HSE06 on two of the defect's structures and on the perfect cell, with the atoms held. Those are the states that were stable in r²SCAN or might become so, and the hybrid hasn't tested any other charge. The valence-band top is the perfect cell's highest level, moved by r²SCAN's step from its k-point to the true top, and the gap of 2.7 eV is HSE06's by our DFT code.", "As the Fermi level rises through the gap, the defect's charge goes from +1 to 0. (+1/0) is shallow: no deeper state of its electron was found, and a hydrogen-like model with a calculated band mass of 0.2 free-electron masses binds it by roughly 0.018 eV. No negative state was found to be stable in the gap.", "Counting from the valence-band top, the study from r²SCAN's energies, in the same gap, has (+1/0) shallow, about 0.018 eV from the conduction-band bottom by a hydrogen-like model.", "At a charge of +1, it has 4 In at 2.40 to 2.59 Å, where O had 4 In at 2.13 to 2.26 Å.", "In HSE06 some of the charge is in a band at a charge of 0, so that state is left out.", "At a charge of −1 the extra electrons spread widely from each of the search's usual starting structures that settled in PBEsol, whose conduction band lies too low. So four distorted starting structures were relaxed again at a k-point where that band lies 1.04 eV higher. None gave a settled structure with those electrons localised in the gap. A DX centre isn't ruled out.", "These further numbers aren't settled. A state at a charge of 0 isn't counted, since some of the charge is in a band. If it is counted, then by HSE06's own states, at +1 and 0, (+1/0) lies 1.11 eV inside the conduction band. The energy of so spread an electron depends on the cell. At its one k-point, the perfect crystal's lowest empty level lies 1.41 eV above the conduction-band bottom, and the electron gains up to 0.17 eV by exchange with itself.", "A shallow level's depth isn't the hybrid's own, since the model takes its mass and permittivity from the study in r²SCAN. HSE06 often makes so wide a gap too narrow, by a few tenths of an eV or, in the widest, by over 2 eV, so levels may lie further from one edge or both than is given, and one just inside the true gap may be missed.", "The remaining notes are on the crystal's structure and ground state.", "The crystal lies 21 meV per atom above another structure of this formula, a measured one (COD 2310009) in space group Ia-3."]}, "run_times": {"this_property": ["Our DFT code, r²SCAN single point (10 atoms, 4×4×4 k-mesh): 6 s on 4 vCPUs (Intel Xeon Platinum 8488C).", "Our DFT code, HSE06 single point with band energies, 2 runs (10 atoms, 4×4×4 k-mesh, bands at 1 k-point): 9 to 13 s each on 16 vCPUs (AMD EPYC).", "Our DFT code, r²SCAN single point with band energies (10 atoms, 196 k-points, bands at 4 k-points): 11 s on 4 vCPUs (Intel Xeon).", "Our DFT code, r²SCAN DFPT Γ-point phonons, permittivity and Born charges with their ground state (10 atoms, 5×5×5 k-mesh, further k-points of its own for the field's response): 52 s on 4 vCPUs (Intel Xeon 6975P-C).", "pydefect, finite-size charge corrections, 8 runs: 2 to 3 s each on 4 vCPUs, summing to 17 s.", "Its runs, timed or not, include those on the perfect crystal, and the semilocal search for the defect's structures."]}}